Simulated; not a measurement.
{"property": "binding energies and charge levels of a defect pair", "host": "4H-SiC", "formula": "SiC", "space_group": "P6_3mc", "defect": "Ga on a site of Si next to Ge on a site of Si", "symbol": "Ga_Si–Ge_Si", "method": "The defects' values and the gaps are calculated by DFT, and not measured. The main ones are the hybrid HSE06's, with r²SCAN's beside them where those were obtained. The program is the DFT code, a plane-wave PAW code, at 420 eV, with one mean-value k-point in each supercell. In every functional the cell is held at r²SCAN's lattice, and the host's sites and the distances between them are r²SCAN's. At each charge r²SCAN relaxed many starts in the small cell (sites, bonds made or broken, spins and random moves), and the best of those in the main cell. HSE06 then relaxed the best few at the charges that might be stable, with further starts where a carrier might settle on one atom. In the main cell the lowest states' energies add r²SCAN's change from that k-point to a 2×2×2 mesh. Charged cells have Kumagai and Oba's correction (Phys. Rev. B 89, 195205), by our own code, with the static permittivity. Band edges are the perfect crystal's in the same functional, a hybrid's from a coarse mesh plus r²SCAN's change to a fine one, and they aren't shifted to the measured gap. As a check of the size, r²SCAN's lowest structures were relaxed again in the large cell. There is no spin–orbit coupling, dispersion term or vibrational energy. Each run's spin is collinear and fixed. Open shells with no net spin were tried only on dangling bonds in a covalent crystal, or where some moments had turned over by themselves. Holes on separate anions were mostly tried only with parallel spins, so their net spin is undecided.", "known_error": "Against 60 measured levels of pairs, most of them in Si and none a deep one in an oxide, this method's HSE06 missed by 0.09 eV on average and by at most 0.42, so close levels or spins may be in the wrong order, and 14 of the 60 came out metastable or at or beyond a band's edge. Against 18 measured binding energies HSE06 missed by 0.21 eV on average and by at most 0.74, nearly always binding too strongly. Other functionals' values weren't checked against measurements. Levels in wide-gap oxides and nitrides are probably less sure, since they move with the share of exact exchange. The large cell moved about 95% of r²SCAN's levels and bindings by 0.09 eV or less, though it tends to move a layered host's further. Searching 61 defects again, with three times the random moves, found a lower state in HSE06 for 5 of them, by 0.2 to 0.5 eV, and at 7 of 183 stable charges.", "definitions": "The two parts are nearest neighbours of their kinds of site, and an interstitial lies beside its partner or on an atom beside it. A binding energy is the separate parts' energy less the pair's, so it's positive where they attract. At a fixed charge the parts share it in the cheapest way that their counted states allow, which may leave a hole (h⁺) or an electron (e⁻) to the crystal. At a given Fermi level each has its own stable charge, and electrons come and go at that level. A neutral defect is the lowest of its neutral state and its charged ones with their carriers given to the crystal, at the band's edge or self-trapped. Each charge has the lowest sites, shape and spin that were found for it, so a level may join states on unlike sites. Levels are thermodynamic. Stable charges, structures and unlabelled values are HSE06's. A level at or just beyond an edge is of a localised state, and may lie inside the real gap, above all where HSE06's is too narrow. Another functional's values are for the same charges, from its own valence band, and may lie outside its own gap. They're left out where no such state was obtained in it, or its lowest isn't counted. A state isn't counted if a carrier has over 30% of its weight spread on the far half of the atoms, so shallow, hydrogen-like levels are missing, and such a donor or acceptor shows as charged across the gap. Nor is one in which the host breaks down at an extreme charge, by joining its anions with more holes than the parts bring or by further atoms leaving their sites, though most that have a milder charge's shape do count, as do most pairs with v_O at +2. Such states weren't searched in full. A state's energy is its cell's less the perfect cell's, with its electrons exchanged at the valence band's top and no reservoir for its atoms. Its nearest atoms are in Å from its middle. An atom's moment is the spin in its share of the cell, which can be a neighbour's dangling bond's. A small v is a vacancy.", "notes_with_values_in_HSE06_unless_they_name_another_method": ["Some of these results are doubtful; see the notes after them."], "band_gap_eV": {"HSE06": 3.14, "r2SCAN": 2.6}, "binding_energies": {"at_fixed_charge": [{"reaction": "Ga_Si(0) + Ge_Si(0) → Ga_Si–Ge_Si(0)", "binding_eV": {"HSE06": -0.04, "r2SCAN": -0.03}}, {"reaction": "Ga_Si(-1) + Ge_Si(0) → Ga_Si–Ge_Si(-1)", "binding_eV": {"HSE06": -0.05, "r2SCAN": -0.05, "r2SCAN_in_the_large_cell": -0.04}}], "by_fermi_level_in_HSE06": [{"fermi_level": "the valence band's top", "reaction": "Ga_Si(0) + Ge_Si(0) → Ga_Si–Ge_Si(0)", "binding_eV": {"HSE06": -0.04}}, {"fermi_level": "mid-gap", "reaction": "Ga_Si(-1) + Ge_Si(0) → Ga_Si–Ge_Si(-1)", "binding_eV": {"HSE06": -0.05}}, {"fermi_level": "the conduction band's bottom", "reaction": "Ga_Si(-1) + Ge_Si(0) → Ga_Si–Ge_Si(-1)", "binding_eV": {"HSE06": -0.05}}], "between_neutral_defects_in_HSE06": {"binding_eV": {"HSE06": -0.04}, "with_their_carriers_in_the_crystal": []}}, "stable_charges_in_HSE06": [0, -1], "charge_transition_levels": [{"transition": "(0/-1)", "above_valence_band_eV": {"HSE06": 0.23, "r2SCAN": 0.13, "r2SCAN_in_the_large_cell": 0.18}, "below_conduction_band_in_HSE06_eV": 2.91}], "levels_at_or_just_beyond_an_edge_in_HSE06": [{"transition": "(+1/0)", "above_valence_band_eV": {"HSE06": -0.06, "r2SCAN": -0.16}, "below_conduction_band_in_HSE06_eV": 3.2}], "parts_alone": {"Ga_Si": {"stable_charges_in_HSE06": [0, -1], "charge_transition_levels": [{"transition": "(0/-1)", "above_valence_band_eV": {"HSE06": 0.23, "r2SCAN": 0.11}, "below_conduction_band_in_HSE06_eV": 2.91}]}, "Ge_Si": {"stable_charges_in_HSE06": [0], "charge_transition_levels": []}}, "states": [{"method": "HSE06", "charge": 1, "stable_for_fermi_levels_eV": null, "net_spin_μB": 2, "structure": "One Ge lies on a 4-fold site of Si, with 4 C at 1.94 to 1.96 Å. One Ga lies on a 4-fold site of Si, with 4 C at 1.96 to 2.07 Å. Those two atoms are 3.11 Å apart. Its largest moments, in μB, are 0.30 on C, 0.21 on C and 0.18 on C.", "energy_eV": {"HSE06": -6802.156}, "of_which_Kumagai_Oba_correction_eV": 0.189}, {"method": "HSE06, with r²SCAN's change to the finer mesh in its energy", "charge": 0, "stable_for_fermi_levels_eV": [0.0, 0.23], "net_spin_μB": 1, "structure": "One Ge lies on a 4-fold site of Si, with 4 C at 1.92 to 1.96 Å. One Ga lies on a 4-fold site of Si, with 4 C at 1.97 to 2.08 Å. Those two atoms are 3.11 Å apart. Its largest moments, in μB, are 0.25 on C.", "energy_eV": {"HSE06": -6802.216}, "of_which_Kumagai_Oba_correction_eV": 0, "nearest_atoms": ["Ge -1.56 0.01 -0.01", "Ga 1.56 -0.01 0.01", "C -0.03 -0.93 -0.71", "C -3.15 -0.89 -0.67", "C -1.54 0.03 1.95", "C -1.54 1.87 -0.67", "C 1.54 0.03 1.99", "C 3.19 -0.90 -0.69", "C 1.54 1.94 -0.70"]}, {"method": "HSE06, with r²SCAN's change to the finer mesh in its energy", "charge": -1, "stable_for_fermi_levels_eV": [0.23, 3.14], "net_spin_μB": 0, "structure": "One Ge lies on a 4-fold site of Si, with 4 C at 1.92 to 1.97 Å. One Ga lies on a 4-fold site of Si, with 4 C at 1.99 to 2.01 Å. Those two atoms are 3.10 Å apart.", "energy_eV": {"HSE06": -6801.985}, "of_which_Kumagai_Oba_correction_eV": 0.094, "nearest_atoms": ["Ge -1.55 -0.01 -0.01", "Ga 1.55 0.01 0.01", "C -0.04 -0.96 -0.69", "C -3.16 -0.92 -0.65", "C -1.54 1.85 -0.65", "C -1.54 0.01 1.96", "C 3.17 -0.93 -0.67", "C 1.53 1.89 -0.67", "C 1.53 0.01 2.01"], "next_state_found": {"method": "HSE06, with r²SCAN's change to the finer mesh in its energy", "higher_by_eV": {"HSE06": 0.03}, "net_spin_μB": 0, "structure": "One Ga lies on a 4-fold site of Si, with 4 C at 1.99 to 2.00 Å. One Ge lies on a 4-fold site of Si, with 4 C at 1.91 to 1.96 Å. Those two atoms are 3.11 Å apart."}}], "search": {"charges_tried": [-3, -2, -1, 0, 1, 2, 3], "r2SCAN_relaxations_in_the_small_cell": 310, "r2SCAN_relaxations_in_the_main_cell": 22, "HSE06_relaxations": 14}, "host_crystal": {"lattice": "relaxed in r²SCAN", "primitive_cell_Å": ["3.0775 0.0000 0.0000", "-1.5388 2.6652 0.0000", "0.0000 0.0000 10.0765"], "atoms_Å": ["Si 0.0000 0.0000 10.0762", "Si 0.0000 0.0000 5.0380", "Si 0.0000 1.7768 2.5194", "Si 1.5388 0.8884 7.5577", "C 0.0000 0.0000 1.8885", "C 0.0000 0.0000 6.9268", "C 0.0000 1.7768 4.4143", "C 1.5388 0.8884 9.4526"], "static_permittivity_in_r2SCAN_xx_yy_zz": [9.7, 9.7, 10.4], "supercells": {"small": {"atoms": 96, "nearest_image_Å": 10.7}, "main": {"atoms": 160, "nearest_image_Å": 12.3, "matrix": [[0, 4, 0], [2, -1, -1], [-5, -2, 0]], "k_point": [0.188, 0.145, 0.25]}, "large": {"atoms": 320, "nearest_image_Å": 15.9}}}, "notes_on_the_results": {"notes_with_values_in_HSE06_unless_they_name_another_method": ["Ga_Si–Ge_Si(+1) has another spin within 0.1 eV, so its spin is undecided.", "Ga_Si–Ge_Si(+1) is at one k-point alone, with no change to the finer mesh."]}, "run_times": ["search of many r²SCAN relaxations, four at a time, in the small cell, 10 runs (96 atoms): 425 to 977 s each on 16 vCPUs (AMD EPYC).", "r²SCAN relaxation, in the main cell, 23 runs: 28 to 80 s each on 8 vCPUs (AMD EPYC).", "HSE06 band edges, in the primitive cell (8 atoms): 8 s on 32 vCPUs (AMD EPYC).", "r²SCAN band edges, in the primitive cell, 2 runs (8 atoms): 6 to 10 s each on 32 vCPUs (AMD EPYC).", "HSE06 relaxation, in the main cell, 15 runs: 5 to 11 s each on one H100.", "r²SCAN single point, in the main cell on 2×2×2 k-points, 25 runs: 33 to 83 s each on 16 vCPUs (AMD EPYC, Intel Xeon).", "r²SCAN single point, in the main cell, 11 runs: 17 to 53 s each on 8 vCPUs (AMD EPYC).", "r²SCAN relaxation, in the large cell: 31 s on 32 vCPUs (AMD EPYC).", "r²SCAN relaxation, in the large cell, 3 runs: 5 to 7 s each on one H100."]}